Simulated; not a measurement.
{"fragment": "iPr-dad", "formula": "C8H16N2", "abbreviations": {"iPr-dad": "1,4-diisopropyl-1,4-diazabutadiene, C8H16N2"}, "face": "NiAl(100)", "about": "Part of a network of reactions for the thermal atomic layer deposition of NiAl on itself. The slab was cut from the crystal at rev-vdW-DF2's lattice (a = 2.881 Å), and is 8.6 Å thick, with its lowest 57% of atoms held and Al outermost. In rev-vdW-DF2 its surface energy is 26% above that of the lowest face that was tried, (110), at chemical potentials midway between those of the film's equilibria with its two neighbouring solids. In rev-vdW-DF2's tests of this slab with Cl, CO and an adatom, a finer k-mesh than the energies' moved an energy of adsorption by up to 0.02 eV (1.4%), a wider cell (where the site was the same) by 0.007 eV (0.4%), and more held layers by 0.03 eV (1.9%), where the percentages are of those energies' mean size.", "method": "Plane-wave PAW DFT. rev-vdW-DF2 made the structures and vibrations, from starts that learned potentials proposed, and r²SCAN+rVV10, optB88-vdW and RPBE are single points on those structures. optB88-vdW is close kin to rev-vdW-DF2, so their agreement shows little, and RPBE has no dispersion, so it binds large fragments too weakly. A star marks what is adsorbed. Each fragment is alone in its cell on a clean face, where a film that grows is crowded and rough. Energies are electronic, with no zero-point energy unless they say so. The slab is Al72Ni54, with its lowest 72 atoms held, in a cell of 1.49 nm² by 27.5 Å, with a dipole correction. Its k-mesh is 2×2 shifted for structures and 3×3 shifted for energies, which are extrapolated from a Gaussian smearing of 0.2 eV. Each energy had a search for lower electronic states. rev-vdW-DF2's also tested for a magnet, and the other methods have spin only where it found one. Free molecules and solids were relaxed in rev-vdW-DF2 too, in cells and meshes of their own, and each method has one cutoff for them and the slab. Atoms count as bonded within 1.22 times the sum of their covalent radii plus 0.1 Å, and hollows of different stacking aren't told apart. Wavenumbers are with the slab held still, so by the reduced mass the stretch of a bond to one of its atoms is too low, by up to about half where that atom is much the lighter.", "search": "The learned potential PET-MAD relaxed 112 starts, which were made by docking it at random sites. It then tried 96 changes to the lowest. Another learned potential relaxed 144 more starts. DFT relaxed 4 of the proposed structures.", "known_errors": ["Against 9 binding energies of H, O and small molecules on Ru, Rh and Ir, derived from measurements, the mean absolute error was 0.33 eV (29% of the mean size) in rev-vdW-DF2, 0.49 (43%) in r²SCAN+rVV10, 0.33 (29%) in optB88-vdW and 0.29 (25%) in RPBE. In rev-vdW-DF2, all of them were too strong. RPBE's error is mostly that of NH₃ and two alkanes, which it binds too weakly or not at all. In rev-vdW-DF2, 7 differences between them of over 0.2 eV (0.61 on average) were 25% off, and 100% had the right sign. So rev-vdW-DF2 missed our pass mark (0.2 eV and 25%, with differences under 50% off and 85% right in sign). Trends between faces are barely tested. No measured case had a halogen, a precursor or a large ligand, or was on Mo or a compound.", "A random 75 early fragments were searched again, about three times as hard and from another seed. In rev-vdW-DF2 that found a state over 0.1 eV lower (3% of a mean formation energy) in 6 of them, by at most 0.8 eV. The larger ones among them had had about 50 to 65 starts on PET-MAD, where later ones have 112."], "first_starts_that_became_something_else_on_PET-MAD": {"CH3CH(CH3)NCHCNCH(CH3)CH3* + H*": 4, "CH3CH(CH3)NCHCHNC(CH3)CH3* + H*": 1}, "adsorption_energy_eV": {"reaction": "iPr-dad(g) → iPr-dad*", "rev-vdW-DF2": -4.16, "r²SCAN+rVV10": -4.47, "optB88-vdW": -4.34, "RPBE": -2.08, "range": "2.39 eV, 64% of their mean size (0.31 eV without RPBE)", "signs": "agree"}, "formation_energy_eV": {"reaction": "8 CH4(g) + 2 NH3(g) → iPr-dad* + 11 H2(g)", "rev-vdW-DF2": 4.13, "r²SCAN+rVV10": 4.93, "optB88-vdW": 3.85, "RPBE": 7.51, "range": "3.66 eV, 72% of their mean size (1.08 eV without RPBE)", "signs": "agree"}, "desorption": {"about": "Whole, by detailed balance with an ideal gas, assuming that every collision sticks with no barrier, on 15 sites a nm². It may react sooner. The adsorbate's atoms vibrate harmonically on a rigid slab, with imaginary modes and those under 50 cm⁻¹ raised to that, which understates the entropy of what is loosely bound.", "°C": [200, 300, 400], "rev-vdW-DF2_zero_point_change_on_adsorbing_eV": -0.02, "free_energy_of_adsorption_at_10_Pa_eV": {"rev-vdW-DF2": [-2.63, -2.31, -1.99], "r²SCAN+rVV10": [-2.94, -2.62, -2.3], "optB88-vdW": [-2.81, -2.48, -2.16], "RPBE": [-0.55, -0.23, 0.09]}, "log10_rate_constant_per_s": {"rev-vdW-DF2": [-24.2, -16.5, -11.1], "r²SCAN+rVV10": [-27.5, -19.2, -13.4], "optB88-vdW": [-26.1, -18.0, -12.4], "RPBE": [-2.1, 1.8, 4.4], "range": [25.4, 21.0, 17.8], "range_without_RPBE": [3.3, 2.7, 2.3]}}, "in_rev-vdW-DF2": {"bonded": "N to 2 Al (×2); C to 1 Al (×2)", "bonds_to_the_slab_Å": {"N11–Al(s)": [2.04, 2.11], "C12–Al(s)": [2.02], "C14–Al(s)": [2.02], "N16–Al(s)": [2.04, 2.11]}, "own_bonds_Å": {"C1–C5": 1.53, "C5–C7": 1.53, "C5–N11": 1.5, "N11–C12": 1.56, "C12–C14": 1.56, "C14–N16": 1.56, "N16–C17": 1.5, "C17–C19": 1.53, "C17–C23": 1.53}, "bader_charge_e": -3.06, "bader_charges_e": {"C1": 0.01, "C5": 0.31, "C7": 0.02, "N11": -1.43, "C12": -0.37, "C14": -0.37, "N16": -1.43, "C17": 0.31, "C19": 0.01, "C23": 0.02}, "work_function_eV": {"clean": 4.24, "with_it": 3.64}, "largest_move_of_a_slab_atom_Å": 0.29, "wavenumbers_cm-1": "58 60 79 82 92 110 185 208 209 214 224 237 262 267 285 365 381 395 396 490 518 538 561 619 653 715 758 818 821 887 897 899 913 920 922 930 944 1049 1098 1102 1110 1111 1148 1150 1234 1240 1302 1303 1335 1336 1346 1347 1365 1366 1420 1421 1433 1434 1441 1441 1448 1449 2852 2853 2922 2922 2925 2928 2938 2944 2988 2988 2994 2995 3003 3004 3008 3009", "poses_and_their_eV_above_it_on_the_structures_mesh": [["N to 2 Al (×2); C to 1 Al (×2)", 0.0], ["N to 2 Al; C to 1 Al; N to 1 Al", 0.07], ["N to 2 Al (×2); C to 1 Al (×2)", 0.11], ["N to 2 Al; C to 1 Al; N to 1 Al", 0.32]], "structure_Å": "C1 0.00 0.00 3.51; H2 0.56 -0.39 4.38; H3 -0.25 -0.86 2.86; H4 -0.94 0.43 3.89; C5 0.84 1.03 2.76; H6 1.79 0.53 2.48; C7 1.18 2.23 3.64; H8 1.78 2.98 3.09; H9 1.77 1.91 4.52; H10 0.27 2.73 4.01; N11 0.23 1.45 1.46; C12 -1.12 2.22 1.59; H13 -1.63 1.80 2.47; C14 -1.04 3.78 1.59; H15 -0.53 4.20 2.48; N16 -2.39 4.55 1.46; C17 -3.00 4.97 2.76; H18 -3.95 5.47 2.48; C19 -2.16 6.00 3.51; H20 -1.22 5.58 3.89; H21 -2.72 6.39 4.38; H22 -1.91 6.86 2.86; C23 -3.34 3.77 3.65; H24 -3.92 4.09 4.52; H25 -2.43 3.28 4.01; H26 -3.94 3.03 3.09; Al(s) 1.69 2.00 0.04; Al(s) -0.11 0.04 0.02; Al(s) -2.09 1.94 -0.15; Al(s) -0.07 4.06 -0.15; Al(s) -2.05 5.96 0.02; Al(s) -3.85 4.00 0.04"}, "run_times": ["a search for a fragment's poses with the learned potential PET-MAD (152 atoms): 1,000 s on 16 vCPUs (Intel Xeon).", "relaxations with a learned potential, and not DFT (152 atoms): 15 s on one shared H100.", "rev-vdW-DF2 relaxation of a slab, 5 runs (126 to 152 atoms): 69 to 539 s each on 16 vCPUs (AMD EPYC, Intel Xeon).", "rev-vdW-DF2 single point on a slab, with a search for lower electronic states, 4 runs (126 to 152 atoms): 41 to 1,083 s each on 16 vCPUs (AMD EPYC, Intel Xeon).", "r²SCAN+rVV10 single point on a slab, with a search for lower electronic states, 2 runs (126 to 152 atoms): 311 to 474 s each on 16 vCPUs (Intel Xeon).", "optB88-vdW single point on a slab, with a search for lower electronic states, 2 runs (126 to 152 atoms): 90 to 259 s each on 16 vCPUs (AMD EPYC, Intel Xeon).", "RPBE single point on a slab, with a search for lower electronic states, 2 runs (126 to 152 atoms): 196 to 267 s each on 16 vCPUs (Intel Xeon).", "rev-vdW-DF2 force constants of an adsorbate by finite differences in the DFT code, 5 runs (152 atoms): 813 to 1,673 s each on 16 vCPUs (AMD EPYC, Intel Xeon)."]}